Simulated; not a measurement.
{"title": "Electromigration barriers: the Al adatom on AuAl2(110)", "crystal": {"formula": "AuAl2", "structure": "fluorite", "space group": "Fm-3m (225)", "r²SCAN conventional cell's edges in Å, and its angles": [6.012, 6.012, 6.012, 90.0, 90.0, 90.0]}, "face": "An ideal cut, bare and relaxed, with no search for a reconstruction or segregation. It has Al and Au outermost.", "method": "Plane-wave PAW DFT, in a periodic slab of 60 atoms, 8.5 Å thick, with its lowest layers held, about 15 Å of vacuum and a dipole correction, at the perfect crystal's lattice at 0 K, with no spin–orbit coupling or zero-point energy. The learned potential PET-MAD proposed the starting structures, and gives none of the values. Structures and vibrations are r²SCAN's, without spin, with 0.25 eV of Gaussian smearing and k-points about 0.26 Å⁻¹ apart. Energies are single points on an interpolated mesh that is twice as fine, extrapolated from 0.15 eV of smearing to none, each with a search for lower electronic and magnetic states at 0.30 Å⁻¹. PBEsol and RPBE take those structures, scaled to their own volumes of the crystal. The smooth cutoff's middle is 420 eV in r²SCAN and 360 eV in the others.", "lab_check": "This method missed its lab check. The main method differed from 11 measured barriers of a metal's own adatom, on faces of Al, Cu, Ir, Rh and W, by 22% on average (9 too high), and gave no value for 1 more. Our limit for passing is 20%. Vacancies, formation energies and compounds' faces are unchecked.", "our_tests": "In r²SCAN, on pure metals, larger slabs moved 47 defects' easiest barriers on average by 5% of their mean size (0.29 eV at most, and 8 by over 10%), their formation energies by 10% (0.22 eV, and 22), and 39 activation energies by 4% (0.28 eV, and 7). Denser k-points moved barriers and activation energies by under 1% on average, and δD's prefactor by up to twofold. Compounds' faces weren't tested so. A search can miss a lower form or route. ", "about": "As this defect travels it carries 1 Al atom with it. A migration barrier is the highest saddle of the lowest route found on which the defect advances without end, over the lowest form that has the same atoms, which needn't lie on that route. How much it carries depends on its number too, so the activation energy adds its formation energy, with atoms taken from or given to the bulk. That is an effective energy at 300 °C, with the chemical potentials that the bulk's single defects set at the exact composition. δD is its number per area in equilibrium, with its vibrations' entropy, times its diffusion coefficient and an atom's volume, on a terrace with no steps or thermal expansion. Neither δD nor the activation energy is given where it forms for under 0.15 eV in this slab, since a face with so cheap a defect wouldn't stay as it was cut. Rates are from classical harmonic transition-state theory, with the forms in equilibrium with each other, and are poor for barriers under about 0.15 eV. All methods use r²SCAN's vibrations of all the free atoms, in which any mode under 0.4 THz counts as that, but for a saddle's unstable one. Diffusion is that of a walk on the listed hops. A hop with no prefactor of its own takes that of r²SCAN's limiting one, and a form with no vibrations of its own takes the entropy of r²SCAN's lowest. The walk's count of parallel paths can be threefold off. The temperatures stand for a working chip, an accelerated test and the hottest step in making its wiring, at zero pressure. The current's force isn't calculated here. Lengths are in Å, volumes in Å³, charges in e and moments in μB. Bader charges are rough, and are left out where the program found their basins unstable.", "search": {"about": "The potential tried the extra atom's hops, alone and in exchange with a neighbour. The defect could have at most two further misplaced atoms or empty sites, within about 5 Å, and no deeper than 1.6 Å. That width left out its displaced neighbours. It sought no saddle over 7 eV. r²SCAN screened the likely hops by single points, and refined the lowest routes by climbing-image elastic bands.", "on the potential": {"forms": 5, "elastic bands": 68}, "in r²SCAN": {"single points": 15, "relaxations": 3, "elastic bands": 2}}, "effective formation energy of its lowest form, eV": {"r²SCAN": -0.04, "RPBE": 0.0}, "supercell": [[8.5024, -6.0121, 0.0], [8.5024, 6.0121, 0.0], [0.0, 0.0, 24.0]], "top layers of the clean face, in r²SCAN": {"Al": {"mean Bader charge": 1.4}, "Au": {"mean Bader charge": -2.83}}, "forms, with energies over each method's lowest": [{"form": 1, "energy, eV": {"r²SCAN": 0.0, "PBEsol": 0.0, "RPBE": 0.0}, "in r²SCAN": {"parts": [{"part": "Al adatom", "height over the top": 0.51, "straight beneath": "no atom", "neighbours": {"Al": "4 at 2.72, 2 at 3.11", "Au": "2 at 2.74"}, "Bader charge": 0.76}], "structure": {"elements, in order": "Al16Au8Al25Au12", "positions": [[2.1256, 1.503, 6.5], [10.628, -1.503, 6.5], [8.5024, -1.503, 8.6256], [8.5024, -4.5091, 8.6256], [6.3768, 1.503, 6.5], [6.3768, 4.5091, 6.5], [12.7536, -1.503, 8.6256], [4.2512, 1.503, 8.6256], [10.628, 1.503, 6.5], [2.1256, -1.503, 6.5], [8.5024, 4.5091, 8.6256], [8.5024, 1.503, 8.6256], [6.3768, -4.5091, 6.5], [6.3768, -1.503, 6.5], [4.2512, -1.503, 8.6256], [12.7536, 1.503, 8.6256], [0.0, 0.0, 6.5], [10.628, -3.0061, 8.6256], [4.2512, 0.0, 6.5], [6.3768, 3.0061, 8.6256], [8.5024, 0.0, 6.5], [10.628, 3.0061, 8.6256], [12.7536, 0.0, 6.5], [6.3768, -3.0061, 8.6256], [2.1286, 1.462, 10.7041], [10.6311, -1.4621, 10.7041], [8.5034, -1.57, 12.7213], [8.5033, -4.4426, 12.722], [2.3051, 1.6308, 15.0611], [10.8073, -1.631, 15.0615], [6.376, 1.515, 10.7669], [14.8783, -1.515, 10.7669], [12.7614, -1.5294, 12.8497], [4.2592, 1.5292, 12.85], [6.4563, 1.2465, 14.8396], [14.9587, -1.2465, 14.8396], [10.6289, 1.5151, 10.767], [2.1266, -1.5151, 10.767], [8.5028, 4.5498, 12.8945], [8.5027, 1.4622, 12.8944], [10.5489, 1.2464, 14.8401], [2.0467, -1.2471, 14.8405], [14.8767, 1.4626, 10.7048], [6.3743, -1.4627, 10.7049], [4.2442, -1.5296, 12.8502], [12.7464, 1.5295, 12.8503], [14.7001, 1.6301, 15.0632], [6.1973, -1.6306, 15.0635], [-0.0011, 3.0059, 15.4745], [0.0, -0.0261, 10.7236], [10.6565, -3.0062, 12.7616], [0.0003, 0.3166, 14.9368], [4.2515, -0.0003, 10.7501], [6.4075, 3.0062, 12.9601], [4.2512, -0.0003, 14.9472], [8.5024, 0.026, 10.7236], [10.5979, 3.0061, 12.9602], [8.5024, -0.3171, 14.9362], [12.7539, 0.0004, 10.75], [6.3501, -3.0062, 12.7635], [12.7536, -0.0001, 14.947]]}}}, {"form": 2, "energy, eV": {"r²SCAN": 1.12, "PBEsol": 1.17, "RPBE": 0.94}, "in r²SCAN": {"parts": [{"part": "Al adatom", "height over the top": 1.82, "straight beneath": "no atom", "neighbours": {"Al": "2 at 2.54", "Au": "2 at 2.65"}}]}}], "hops, with energies likewise": [{"hop": 1, "from form": 1, "to form": 1, "moves": ["Al goes 2.42 Å, from Al's site to off the sites", "Al goes 2.42 Å, from off the sites to Al's site"], "saddle, eV": {"r²SCAN": 0.77, "PBEsol": 0.67, "RPBE": 0.55}, "r²SCAN Vineyard prefactor from form 1, THz": 310.0}, {"hop": 2, "from form": 2, "to form": 1, "moves": ["Al goes 2.48 Å, from Al's site to off the sites", "Al goes 2.37 Å, from off the sites to Al's site"], "saddle, eV": {"r²SCAN": 1.26, "PBEsol": 1.32, "RPBE": 1.05}, "r²SCAN Vineyard prefactor from form 1, THz": 6.3}], "directions": {"along [-110]": {"the hops in one period of r²SCAN's route, each in some orientation and sense": [1], "limiting hop": {"r²SCAN": 1, "PBEsol": 1, "RPBE": 1}, "migration barrier, eV": {"r²SCAN": 0.77, "PBEsol": 0.67, "RPBE": 0.55, "spread": "0.22 eV, or 34% of their mean size"}, "rates": {"r²SCAN unstable mode, i THz": 2.1, "r²SCAN Vineyard prefactor from form 1, in the fixed cell, THz": 310.0, "log10 of the passages over one such saddle each way, per second, over the number of defects in the lowest form": {"100 °C": {"r²SCAN": 4.1, "PBEsol": 5.4, "RPBE": 7.1, "spread": 3.0}, "300 °C": {"r²SCAN": 7.7, "PBEsol": 8.6, "RPBE": 9.7, "spread": 2.0}, "400 °C": {"r²SCAN": 8.7, "PBEsol": 9.5, "RPBE": 10.4, "spread": 1.7}}}, "log10 of the defect's own diffusion coefficient at 300 °C, in cm²/s": {"r²SCAN": -7.0, "PBEsol": -6.2, "RPBE": -5.1}, "limiting saddle, in r²SCAN": {"moving atoms": [{"element": "Al", "off the straight line": 0.17, "neighbours": {"Al": "1 at 2.66, 1 at 2.74, 1 at 2.85, 1 at 2.92, 1 at 2.98", "Au": "1 at 2.71, 1 at 3.06, 1 at 3.13"}, "Bader charge": 0.64}, {"element": "Al", "off the straight line": 0.08, "neighbours": {"Au": "1 at 2.57, 1 at 2.97", "Al": "1 at 2.61, 1 at 2.83, 1 at 2.89, 1 at 3.19, 1 at 3.30"}, "Bader charge": 0.67}], "structure": {"elements, in order": "Al16Au8Al25Au12", "positions": [[2.1256, 1.503, 6.5], [10.628, -1.503, 6.5], [8.5024, -1.503, 8.6256], [8.5024, -4.5091, 8.6256], [6.3768, 1.503, 6.5], [6.3768, 4.5091, 6.5], [12.7536, -1.503, 8.6256], [4.2512, 1.503, 8.6256], [10.628, 1.503, 6.5], [2.1256, -1.503, 6.5], [8.5024, 4.5091, 8.6256], [8.5024, 1.503, 8.6256], [6.3768, -4.5091, 6.5], [6.3768, -1.503, 6.5], [4.2512, -1.503, 8.6256], [12.7536, 1.503, 8.6256], [0.0, 0.0, 6.5], [10.628, -3.0061, 8.6256], [4.2512, 0.0, 6.5], [6.3768, 3.0061, 8.6256], [8.5024, 0.0, 6.5], [10.628, 3.0061, 8.6256], [12.7536, 0.0, 6.5], [6.3768, -3.0061, 8.6256], [2.124, 1.4822, 10.7233], [10.6341, -1.4847, 10.7248], [8.5196, -1.52, 12.7592], [8.5208, -4.5149, 12.8493], [2.1594, 1.5084, 14.9699], [10.7071, -1.5687, 15.0223], [6.3774, 1.5065, 10.7621], [14.8794, -1.52, 10.7695], [12.7582, -1.5175, 12.8618], [4.2402, 1.4707, 12.8882], [6.3497, 1.1754, 14.8357], [14.8702, -1.4015, 14.9066], [10.6293, 1.4682, 10.7082], [2.1204, -1.4742, 10.7136], [8.4993, 4.4648, 12.8313], [8.5125, 1.4872, 12.8767], [10.5566, 1.5315, 14.9937], [2.0079, -1.6606, 15.0776], [14.8826, 1.4876, 10.7404], [6.3792, -1.4988, 10.7519], [4.2432, -1.5388, 12.7422], [12.7464, 1.5071, 12.7963], [14.9359, 1.3767, 15.0545], [4.4651, -2.8514, 15.2602], [-0.4907, 3.4377, 15.331], [-0.0097, -0.0018, 10.7429], [10.6548, -3.0113, 12.8196], [0.0674, -0.0436, 14.9427], [4.2575, 0.0097, 10.7213], [6.3694, 2.9755, 12.9406], [4.1631, -0.1796, 14.9235], [8.4971, 0.008, 10.7225], [10.6096, 2.995, 12.7818], [8.5538, -0.0912, 14.9408], [12.7653, -0.0107, 10.7343], [6.3878, -3.0257, 12.885], [12.7152, 0.0603, 14.9516]]}}}, "across [-110]": {"the hops in one period of r²SCAN's route, each in some orientation and sense": [2, 2], "limiting hop": {"r²SCAN": 2, "PBEsol": 2, "RPBE": 2}, "migration barrier, eV": {"r²SCAN": 1.26, "PBEsol": 1.32, "RPBE": 1.05, "spread": "0.27 eV, or 22% of their mean size"}, "rates": {"r²SCAN unstable mode, i THz": 2.2, "r²SCAN Vineyard prefactor from form 1, in the fixed cell, THz": 6.3, "log10 of the passages over one such saddle each way, per second, over the number of defects in the lowest form": {"100 °C": {"r²SCAN": -4.3, "PBEsol": -5.0, "RPBE": -1.3, "spread": 3.7}, "300 °C": {"r²SCAN": 1.7, "PBEsol": 1.2, "RPBE": 3.6, "spread": 2.4}, "400 °C": {"r²SCAN": 3.3, "PBEsol": 2.9, "RPBE": 5.0, "spread": 2.1}}}, "log10 of the defect's own diffusion coefficient at 300 °C, in cm²/s": {"r²SCAN": -12.8, "PBEsol": -13.2, "RPBE": -10.9}, "limiting saddle, in r²SCAN": {"moving atoms": [{"element": "Al", "neighbours": {"Al": "1 at 2.54, 1 at 2.59, 1 at 2.91", "Au": "1 at 2.58, 1 at 2.60"}}, {"element": "Al", "off the straight line": 0.2, "neighbours": {"Au": "1 at 2.49, 1 at 2.71", "Al": "1 at 2.54, 1 at 2.56"}}], "structure": {"elements, in order": "Al16Au8Al25Au12", "positions": [[2.1256, 1.503, 6.5], [10.628, -1.503, 6.5], [8.5024, -1.503, 8.6256], [8.5024, -4.5091, 8.6256], [6.3768, 1.503, 6.5], [6.3768, 4.5091, 6.5], [12.7536, -1.503, 8.6256], [4.2512, 1.503, 8.6256], [10.628, 1.503, 6.5], [2.1256, -1.503, 6.5], [8.5024, 4.5091, 8.6256], [8.5024, 1.503, 8.6256], [6.3768, -4.5091, 6.5], [6.3768, -1.503, 6.5], [4.2512, -1.503, 8.6256], [12.7536, 1.503, 8.6256], [0.0, 0.0, 6.5], [10.628, -3.0061, 8.6256], [4.2512, 0.0, 6.5], [6.3768, 3.0061, 8.6256], [8.5024, 0.0, 6.5], [10.628, 3.0061, 8.6256], [12.7536, 0.0, 6.5], [6.3768, -3.0061, 8.6256], [2.1276, 1.4971, 10.7475], [10.632, -1.4709, 10.7208], [8.5089, -1.5171, 12.8549], [8.5605, -4.5268, 12.9391], [2.7161, 2.2115, 15.204], [10.5536, -1.3122, 14.9358], [6.3743, 1.4657, 10.7091], [14.89, -1.4588, 10.7059], [12.7586, -1.5125, 12.8071], [4.2592, 1.51, 12.8379], [6.2881, 1.5996, 14.9933], [14.8225, -1.6127, 14.9738], [10.6221, 1.4597, 10.7065], [2.1192, -1.4774, 10.7193], [8.4966, 4.4938, 12.8493], [8.4831, 1.5465, 12.7951], [10.6262, 1.4881, 14.9647], [2.1589, -1.7741, 14.9881], [14.8969, 1.5093, 10.7708], [6.3705, -1.5094, 10.7636], [4.2207, -1.5018, 12.8813], [12.7404, 1.5255, 12.8145], [14.9241, 1.2931, 14.8232], [6.29, -1.2709, 14.8172], [1.8993, 0.2238, 16.5639], [0.0129, 0.0188, 10.7577], [10.6245, -2.9743, 12.814], [-0.0133, -0.1501, 15.0161], [4.244, -0.007, 10.7486], [6.3729, 3.0154, 12.763], [4.1165, 0.0497, 15.0149], [8.4902, -0.0166, 10.7282], [10.6264, 2.9771, 12.7691], [8.42, 0.1055, 14.8906], [12.7685, 0.0093, 10.7136], [6.3808, -3.0088, 12.927], [12.7578, -0.007, 14.8912]]}}}}, "for reference, copper's adatom on (111), calculated alike": {"migration barrier, eV": {"r²SCAN": 0.05, "PBEsol": 0.05, "RPBE": 0.05}, "activation energy, with its formation, eV": {"r²SCAN": 0.94, "PBEsol": 0.99, "RPBE": 0.75}}, "doubts": ["Some of these results are doubtful; see the notes after them."], "notes_on_the_results": {"doubts": ["In r²SCAN the Al adatom on (110) forms for under 0.15 eV, so in equilibrium this face wouldn't stay as it was cut.", "In r²SCAN the Au adatom on (110) forms for under 0.15 eV, so in equilibrium this face wouldn't stay as it was cut."]}, "run_times": ["r²SCAN relaxation of the crystal, and its stresses in each functional, in the DFT code (3 atoms): 24 s on 16 vCPUs (AMD EPYC).", "r²SCAN relaxation of the clean face in the DFT code (15 atoms): 10 s on 16 vCPUs (AMD EPYC).", "r²SCAN relaxation (60 atoms): 11 s on one H100.", "r²SCAN single point, with a search for lower electronic states, in the DFT code, 2 runs (60 to 61 atoms): 197 to 267 s each on 16 vCPUs (Intel Xeon).", "PBEsol single point, with a search for lower electronic states, in the DFT code, 3 runs (60 to 61 atoms): 96 to 140 s each on 16 vCPUs (Intel Xeon).", "RPBE single point, with a search for lower electronic states, in the DFT code, 3 runs (60 to 61 atoms): 53 to 86 s each on 16 vCPUs (AMD EPYC, Intel Xeon).", "r²SCAN vibrations in the DFT code, 2 runs (60 to 61 atoms): 339 to 1,183 s each on 16 vCPUs (AMD EPYC).", "search for forms and paths on a learned potential (61 atoms): 518 s on 16 vCPUs (AMD EPYC).", "r²SCAN single points on proposed structures in the DFT code, 3 runs (61 atoms): 80 to 270 s each on 16 vCPUs (AMD EPYC, Intel Xeon).", "r²SCAN relaxation, 3 runs (61 atoms): 43 to 115 s each on 16 vCPUs (Intel Xeon).", "r²SCAN climbing-image elastic band in the DFT code, 2 runs (61 atoms): 22 to 33 s each on one H100.", "r²SCAN single point, with a search for lower electronic states, in the DFT code, 3 runs (61 atoms): 18 to 20 s each on one H100.", "PBEsol single point, with a search for lower electronic states, in the DFT code, 2 runs (61 atoms): 15 to 16 s each on one H100.", "RPBE single point, with a search for lower electronic states, in the DFT code, 2 runs (61 atoms): 13 to 16 s each on one H100.", "r²SCAN vibrations, for some of the atoms, in the DFT code, 6 runs (61 atoms): 1,290 to 3,307 s each on 16 vCPUs (AMD EPYC, Intel Xeon)."]}